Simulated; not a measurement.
{"formula": "Fe8Co2Ni", "space_group": "C2/m", "property": "plasma frequency and Fermi velocity", "method": {"name": "r²SCAN", "program": "The DFT code and BoltzTraP2 26.3.1", "known_error": "In our tests on 28 metals, its plasma frequencies missed the measured ones by 13% in the median and were mostly too high, most of all in the magnets Fe and FeSn, at 1.7 and 2.6 times the measured."}, "notes": ["BoltzTraP2 interpolated the bands from 11090 irreducible k-points. The sums over the Fermi surface are at 300 K, without spin–orbit coupling. The plasma frequency is Drude's, unscreened. All electrons are taken to have one mean free path λ, which isn't calculated. Correlations that make electrons heavier are left out.", "These are the figures of the magnetic order that is given, and can change much with that order.", "The remaining notes are on the crystal's structure and ground state.", "r²SCAN puts the magnetic metals Cr, Fe and Co too low in energy beside many of their compounds, so one that has been made can seem unstable, most of all where that element is among its competing phases.", "r²SCAN can give a metal moments that are too large, or that the real one lacks, and can choose the wrong order."], "structure": {"cell": {"a": 14.521, "b": 2.848, "c": 6.37, "beta": 105.43}, "sites": [["Fe", "4i", 0.0924, 0, 0.4559], ["Fe", "4i", 0.1824, 0, 0.9043], ["Fe", "4i", 0.3622, 0, 0.8176], ["Fe", "4i", 0.4549, 0, 0.2737], ["Co", "4i", 0.2718, 0, 0.3641], ["Ni", "2a", 0, 0, 0]], "relaxed_in": "r²SCAN", "starting_structure": "a calculated one from the Alexandria database"}, "values": {"plasma_frequency_eV": 6.15, "rms_fermi_velocity_1e5_m_per_s": 5.87, "resistivity_times_mean_free_path_1e-16_ohm_m2": 10.3, "lowest_plasma_frequency_eV": 6.05, "highest_plasma_frequency_eV": 6.29, "resistivity_times_mean_free_path_along_best_axis_1e-16_ohm_m2": 9.35, "resistivity_times_mean_free_path_along_worst_axis_1e-16_ohm_m2": 11.3, "spin_polarisation_of_current_percent": 75}, "ground_state": {"method": "r²SCAN", "program": "dft", "energy_above_hull_meV_per_atom": 25, "magnetic_order": "ferromagnetic"}, "notes_on_the_results": {"notes": ["The plasma frequency is 6.29 eV normal to the bc plane, 6.10 along c and 6.05 along b, with a root mean square of 6.15.", "The resistivity times λ is 9.35 × 10⁻¹⁶ Ω m² along b, 10.5 at 3° from the normal to the bc plane and 11.3 at 3° from c, with a harmonic mean of 10.3.", "The mean plasma frequency is 5.75 eV for the majority spin and 2.17 eV for the minority spin, which add in squares. In these sums the two spins have 0.13 and 0.35 states per eV and atom, with root-mean-square velocities of 10.5 and 2.44 × 10⁵ m/s. With one relaxation time, the current's spin polarisation is 75%, in favour of the majority spin."]}, "run_times": {"this_property": ["r²SCAN single point with band energies, 55 runs (11 atoms, 756 k-points, spin-polarised): from 23 s to 75 s (both of those: bands at 336 k-points) on 16 vCPUs, summing to 34 min.", "BoltzTraP2, band interpolation and Boltzmann transport, 3 runs (11 atoms, 18 bands): from 34 s (1,332 irreducible k-points) to 40 s (457 irreducible k-points) on 4 vCPUs (Intel Xeon), summing to 1.9 min.", "BoltzTraP2, band interpolation and Boltzmann transport, 2 runs (11 atoms, 18 bands): 1.8 min (3,692 irreducible k-points) and 6.5 min (11,090 irreducible k-points) on 32 vCPUs (AMD EPYC).", "Together these used 14 vCPU-hours."]}}